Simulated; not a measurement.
{"material": "amorphous Sn₆₇W₁₉Ga₁₄ oxide", "family": "amorphous oxide semiconductors", "design": {"base": "Sn", "second": "Ga", "second_percent": 14, "third": "W", "third_percent": 19, "fourth": null, "fourth_percent": 0}, "nominal_atomic_percent": {"Ga": 4.49, "O": 67.95, "Sn": 21.47, "W": 6.09}, "method": "One cell of this glass, which learned potentials quenched from the melt and DFT then relaxed. One cell's values scatter about the glass's. Springs kept the hot anions from pairing. So fast a quench leaves more disorder than a real glass has, and the composition may really crystallise or unmix. VASP then calculated the cells in r²SCAN+rVV10 at one k-point, without spin. A cell counts as relaxed if no force is over 0.15 eV/Å. A learned potential proposes how the ions follow a strain or a field, and directions in which it slides are pinned. That can leave one cell's modulus a fifth too high. The moduli are Voigt's averages, an upper bound. Neighbours are counted within 1.32 times the cation's usual distance to its three nearest anions, and their means are over the cations. The mean bond length averages each kind of bond's median. The formation energy is from the elements' crystals and molecules, whose runs had their own cutoff and k-meshes, with no correction. The electrons' responses are plain r²SCAN's. The spectrum is of independent electrons on a finer mesh, with the empty bands raised by HSE06's shift. Tauc's line is fitted where α is 30,000 to 200,000 per cm, and no gap is given where it ends well below the cells' lowest transitions. The index is at 633 nm, from ε∞ in a finite field, with that spectrum's dispersion.", "check_against_measurements": {"summary": "Against measurements on dense films and bulk glasses of oxides and oxynitrides, this method's mean error, and its root-mean-square error in a change, were: density 1% low and 5% (45 cases); Young's modulus 18% low and 21% (29 cases); index 1% high and 3% (34 cases); dielectric constant κ 3% low and 37% (76 cases); Tauc gap 13% low and 23% (31 cases, and 1 with no value). Over amorphous materials of all sorts, they were 1% high and 2% for 50 bond lengths, and 1% high and 13% for 53 coordination numbers. No formation energy or thermal conductivity was compared.", "properties": {"density": {"bar": "met", "least_change_taken_as_resolved": "12%"}, "Young's modulus": {"bar": "missed, with an error in a change of 21% (23% among films), against a bar of 11% and 64% for predicting no change", "least_change_taken_as_resolved": "26%"}, "refractive index": {"bar": "missed, with an error in a change of 4.1% among films, against a bar of 3.5% and 19% for predicting no change", "least_change_taken_as_resolved": "7%"}, "dielectric constant κ": {"bar": "missed, with an error in a change of 37% (45% among films), against a bar of 15% and 90% for predicting no change", "least_change_taken_as_resolved": "57%"}, "mean bond length": {"bar": "missed, with an error in a change of 2.7% among films, against a bar of 2% and 22% for predicting no change", "least_change_taken_as_resolved": "4%"}, "mean coordination number": {"bar": "missed, with an error in a change of 13% (15% among films), against a bar of 10% and 69% for predicting no change", "least_change_taken_as_resolved": "17%"}}}, "atoms_in_the_cell": {"Ga": 4, "O": 68, "Sn": 22, "W": 6}, "density_g_per_cm3": 6.564, "youngs_modulus_gpa": 116.389, "mean_coordination": 5.594, "mean_bond_length_angstrom": 2.006, "formation_energy_ev_per_atom": -1.856, "bulk_modulus_gpa": 104.192, "shear_modulus_gpa": 44.294, "failures": [], "structure_from_the_learned_potential": {"cubic_cell_side_angstrom": 10.898, "positions_angstrom": {"Ga": [[7.351, 0.893, 5.319], [6.693, 9.002, 7.436], [4.269, 9.88, 9.066], [3.588, 4.852, 6.398]], "O": [[1.063, 4.992, 7.423], [5.391, 5.445, 6.974], [2.035, 9.083, 5.729], [2.47, 4.96, 4.832], [0.495, 5.119, 10.379], [4.312, 0.396, 6.078], [4.466, 8.035, 10.016], [3.705, 0.868, 8.561], [10.268, 2.643, 0.564], [9.63, 9.726, 10.316], [8.082, 6.793, 4.033], [8.761, 2.754, 2.804], [3.843, 3.648, 3.031], [2.331, 3.271, 0.117], [7.846, 3.52, 0.191], [8.204, 4.972, 6.559], [2.406, 9.404, 8.833], [6.408, 9.303, 1.215], [0.808, 3.281, 3.052], [6.487, 1.899, 6.903], [5.43, 5.574, 10.094], [10.689, 6.874, 3.199], [0.257, 8.079, 9.046], [8.524, 9.112, 8.025], [9.535, 6.208, 8.288], [5.809, 1.42, 4.323], [3.104, 6.647, 6.928], [8.975, 1.436, 8.296], [4.935, 6.461, 4.526], [4.902, 2.533, 10.494], [6.766, 3.654, 8.87], [2.902, 5.995, 9.502], [5.823, 4.317, 1.444], [6.222, 10.216, 8.838], [0.113, 7.198, 6.254], [8.119, 10.69, 3.892], [1.249, 0.484, 0.094], [7.175, 7.532, 9.692], [4.541, 9.361, 4.275], [7.118, 7.632, 6.189], [1.374, 2.306, 8.786], [0.778, 2.475, 5.709], [9.975, 3.594, 7.621], [6.704, 1.77, 1.853], [10.039, 9.286, 4.948], [8.931, 8.722, 2.657], [4.367, 6.847, 1.552], [0.612, 9.61, 2.899], [8.745, 2.12, 5.67], [3.947, 3.09, 5.668], [4.12, 10.789, 10.774], [0.183, 10.675, 7.74], [2.09, 5.593, 1.717], [4.814, 8.502, 7.388], [7.536, 0.901, 10.736], [10.479, 0.972, 3.892], [7.05, 10.098, 5.967], [1.643, 8.449, 0.738], [3.564, 3.822, 8.07], [9.4, 0.386, 1.516], [10.268, 4.783, 5.102], [4.506, 0.49, 2.425], [9.743, 5.02, 1.897], [9.721, 7.286, 0.51], [2.617, 0.984, 4.104], [2.605, 7.451, 3.9], [7.389, 6.542, 1.55], [6.709, 4.069, 4.445]], "Sn": [[3.81, 7.945, 5.52], [2.792, 1.46, 10.279], [8.247, 10.73, 9.207], [5.805, 0.213, 0.899], [8.002, 3.141, 7.397], [3.511, 5.76, 3.176], [0.008, 1.73, 7.476], [2.339, 2.976, 4.385], [6.043, 7.528, 0.459], [8.091, 8.731, 4.734], [0.994, 8.893, 7.388], [1.825, 4.26, 9.18], [9.153, 7.766, 9.507], [5.795, 3.099, 3.06], [0.745, 8.11, 4.337], [0.823, 9.627, 10.305], [4.532, 2.064, 7.261], [4.575, 6.632, 8.452], [10.099, 2.914, 4.358], [2.752, 6.96, 0.322], [6.785, 5.811, 5.363], [0.653, 4.186, 1.214]], "W": [[9.893, 10.404, 3.048], [10.314, 5.454, 6.833], [9.143, 6.724, 2.129], [4.268, 0.248, 4.246], [8.658, 2.123, 1.111], [6.044, 3.899, 10.552]]}}, "structure_relaxed_by_dft": {"cubic_cell_side_angstrom": 10.873, "positions_angstrom": {"Ga": [[7.333, 0.899, 5.308], [6.687, 8.98, 7.419], [4.264, 9.857, 9.037], [3.553, 4.841, 6.395]], "O": [[1.082, 4.989, 7.396], [5.373, 5.439, 6.962], [2.045, 9.082, 5.711], [2.452, 4.949, 4.814], [0.473, 5.116, 10.346], [4.31, 0.383, 6.07], [4.457, 8.026, 9.999], [3.694, 0.859, 8.536], [10.236, 2.65, 0.539], [9.612, 9.709, 10.3], [8.083, 6.758, 4.031], [8.726, 2.755, 2.792], [3.834, 3.632, 3.025], [2.317, 3.268, 0.137], [7.816, 3.543, 0.191], [8.179, 4.947, 6.557], [2.402, 9.376, 8.808], [6.402, 9.297, 1.212], [0.81, 3.266, 3.036], [6.484, 1.885, 6.878], [5.43, 5.568, 10.071], [10.682, 6.851, 3.174], [0.262, 8.051, 9.028], [8.523, 9.092, 8.0], [9.501, 6.214, 8.246], [5.786, 1.414, 4.311], [3.089, 6.653, 6.915], [8.968, 1.437, 8.289], [4.936, 6.443, 4.513], [4.87, 2.496, 10.504], [6.719, 3.604, 8.847], [2.897, 5.984, 9.486], [5.788, 4.31, 1.449], [6.216, 10.211, 8.816], [0.131, 7.183, 6.228], [8.105, 10.693, 3.865], [1.247, 0.491, 0.087], [7.16, 7.531, 9.67], [4.58, 9.324, 4.259], [7.109, 7.607, 6.175], [1.372, 2.301, 8.768], [0.775, 2.471, 5.693], [9.968, 3.597, 7.626], [6.697, 1.761, 1.852], [10.01, 9.262, 4.943], [8.891, 8.705, 2.648], [4.362, 6.837, 1.558], [0.615, 9.581, 2.891], [8.741, 2.117, 5.665], [3.931, 3.08, 5.663], [4.097, 10.748, 10.756], [0.185, 10.652, 7.696], [2.079, 5.586, 1.712], [4.807, 8.493, 7.372], [7.517, 0.912, 10.704], [10.472, 0.969, 3.892], [7.03, 10.072, 5.944], [1.632, 8.434, 0.753], [3.563, 3.811, 8.073], [9.395, 0.397, 1.505], [10.237, 4.776, 5.082], [4.473, 0.499, 2.411], [9.706, 4.984, 1.897], [9.689, 7.261, 0.516], [2.598, 0.965, 4.107], [2.606, 7.435, 3.885], [7.354, 6.52, 1.566], [6.699, 4.05, 4.447]], "Sn": [[3.809, 7.935, 5.503], [2.799, 1.465, 10.264], [8.236, 10.705, 9.186], [5.778, 0.227, 0.893], [7.993, 3.124, 7.396], [3.504, 5.74, 3.166], [0.015, 1.728, 7.451], [2.329, 2.958, 4.373], [6.031, 7.514, 0.47], [8.063, 8.715, 4.704], [0.995, 8.869, 7.367], [1.814, 4.255, 9.166], [9.138, 7.747, 9.493], [5.787, 3.085, 3.058], [0.748, 8.086, 4.327], [0.825, 9.606, 10.284], [4.534, 2.058, 7.249], [4.566, 6.625, 8.437], [10.07, 2.91, 4.327], [2.749, 6.955, 0.327], [6.769, 5.79, 5.362], [0.645, 4.183, 1.207]], "W": [[9.873, 10.386, 3.038], [10.295, 5.437, 6.813], [9.119, 6.693, 2.14], [4.255, 0.235, 4.236], [8.631, 2.118, 1.089], [6.011, 3.883, 10.536]]}}, "run_times": ["melt and quench on the learned potential PET-MAD-S 1.6 (with VASP's single points, to correct its pressure), 6 runs (97 to 102 atoms): 1,702 to 4,173 s each on 16 vCPUs (AMD EPYC, Intel Xeon).", "r²SCAN+rVV10 relaxation in VASP, 6 runs (97 to 102 atoms): 664 to 4,640 s each on 16 vCPUs (AMD EPYC).", "r²SCAN response to a field in VASP, 4 runs (97 to 102 atoms): 1,592 to 5,229 s each on 16 vCPUs (AMD EPYC, Intel Xeon).", "r²SCAN+rVV10 force constants in VASP, 4 runs (97 to 102 atoms): 1,202 to 1,780 s each on 16 vCPUs (AMD EPYC).", "r²SCAN+rVV10 elastic constants in VASP, 6 runs (97 to 102 atoms): 1,630 to 3,623 s each on 16 vCPUs (AMD EPYC, Intel Xeon).", "HSE06 levels in VASP, 4 runs (97 to 102 atoms): 233 to 321 s each on 16 vCPUs (AMD EPYC, Intel Xeon).", "r²SCAN optical spectrum in VASP, 4 runs (97 to 102 atoms): 1,280 to 2,338 s each on 16 vCPUs (AMD EPYC, Intel Xeon)."]}